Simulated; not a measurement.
{"formula": "C6H6CdINO3", "space_group": "P-1", "property": "refractive index and optical absorption", "method": {"name": "r²SCAN+rVV10 by independent particles, moved to HSE06's gap, without excitons, local fields, phonons or spin–orbit coupling", "program": "dft", "known_error": "In our tests on 54 crystals with direct gaps over 1.2 eV, it missed the refractive index measured below the gap by 3% on average, while Abbe numbers were about a quarter too high, and absorption near the edge was often only half the measured."}, "notes": ["Local fields would lower the index and the absorption most for light polarised perpendicular to its chains. If p, d or f levels of I form a band edge, spin–orbit coupling mixes them, which can brighten a weak or forbidden transition, though not one that parity forbids, and can shrink the spread between polarisations.", "Coordinates of k are in the reciprocal axes of the conventional cell.", "The remaining notes are on the crystal's structure and ground state.", "The gap in r²SCAN+rVV10 is typically 20 to 30% too narrow, by our tests.", "With spin–orbit coupling a gap in r²SCAN+rVV10 is usually too narrow, so it needn't be nearer the real one than the gap without."], "caution": "Some of these results are doubtful; see the notes after them.", "structure": {"cell": {"a": 7.363, "b": 7.991, "c": 8.86, "alpha": 104.05, "beta": 93.16, "gamma": 114.25}, "sites": [["N", "2i", 0.2124, 0.3476, 0.1998], ["H", "2i", 0.1553, 0.2045, 0.3699], ["H", "2i", 0.2699, 0.4706, 0.0179], ["H", "2i", 0.2897, 0.9255, 0.9436], ["H", "2i", 0.3254, 0.2036, 0.8434], ["H", "2i", 0.3631, 0.1194, 0.5264], ["H", "2i", 0.3854, 0.322, 0.6205], ["Cd", "2i", 0.2009, 0.614, 0.361], ["C", "2i", 0.1949, 0.2001, 0.2532], ["C", "2i", 0.2116, 0.8888, 0.2318], ["C", "2i", 0.2234, 0.0462, 0.1651], ["C", "2i", 0.2583, 0.3476, 0.0554], ["C", "2i", 0.2687, 0.0454, 0.0145], ["C", "2i", 0.2873, 0.1987, 0.9592], ["O", "2i", 0.1959, 0.735, 0.1412], ["O", "2i", 0.2191, 0.9169, 0.3809], ["O", "2i", 0.4451, 0.2332, 0.6173], ["I", "2i", 0.245, 0.5766, 0.6741]], "relaxed_in": "r²SCAN+rVV10", "starting_structure": "a measured one from the Crystallography Open Database"}, "values": {"refractive_index_at_long_wavelengths": 1.78, "electronic_permittivity": 3.18, "refractive_index_at_589_nm": 1.83, "refractive_index_at_589_nm_by_polarisation": {"nearly perpendicular to the bc plane": 1.67, "at 52° from b": 1.88, "at 38° from c": 1.92}, "birefringence_at_long_wavelengths": 0.228, "birefringence_at_589_nm": 0.252, "abbe_number": 26, "onset_of_direct_absorption_at_1_per_μm_eV": 4.41, "onset_above_band_gap_eV": 0.14, "onset_of_direct_absorption_at_10_per_μm_eV": 4.8, "direct_absorption_at_589_nm_per_μm": 0, "efficiency_of_an_ideal_solar_cell_0.5_μm_thick_by_direct_absorption_percent": 0.0}, "ground_state": {"method": "r²SCAN+rVV10", "program": "dft", "energy_above_hull_meV_per_atom": 163, "magnetic_order": "none"}, "notes_on_the_results": {"notes": ["Every transition is moved up by 0.84 eV, which makes the least direct gap 4.31 eV, as in HSE06. The band gap in HSE06 is 4.27 eV, and without phonons nothing is absorbed between the two.", "The transition across r²SCAN+rVV10's least direct gap, at the zone-boundary point k = (0, 0, 0.5), is forbidden or nearly so: its Kane energy 2|p|²/m is under 0.01 eV. The first transition at that point whose mean Kane energy is 1 eV or more lies 1.23 eV higher.", "Some polarisation reaches 1 per μm at 4.36 eV, and at 4.57 eV all of them do, a spread of 0.21 eV. The first polarisation lies at 44° from c and the last at 42° from c, 66° apart.", "Up to 11 eV, the mean ε₂, smoothed, has peaks of 4.9 at 6.2 eV and 3.3 at 8.5 eV.", "Spin–orbit coupling, which is left out, narrows the least direct gap by 0.15 eV, and may move the onsets by as much.", "The onsets share the error of HSE06's gap. In our tests on crystals other than halides to which it gave 4 to 6 eV, HSE06 missed 14 measured band gaps by 0.4 eV on average, nearly always too narrow, and 28 edges of absorption by as much, either way."]}, "run_times": {"this_property": ["HSE06 single point with band energies (36 atoms, 18 k-points, bands at 8 k-points): 48 s on 16 vCPUs (AMD EPYC).", "r²SCAN+rVV10 single point with independent-particle optics, 2 runs (36 atoms, 48 k-points): 26 s (1 k-point for the optics, 55 empty bands) and 5.0 min (101 empty bands) on 16 vCPUs (AMD EPYC).", "Together these used 1.7 vCPU-hours."]}}